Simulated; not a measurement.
{"step": "Ru(MeCp)* + O* → Ru(cyclo[C(CH2)CHCHCHCH])* + OH*", "abbreviations": {"MeCp": "methylcyclopentadienyl, C6H7"}, "face": "Ru(0001)", "about": "Part of a network of reactions for the thermal atomic layer deposition of Ru on itself. The slab was cut from the crystal at rev-vdW-DF2's lattice (a = 2.711, c = 4.276 Å), and is 6.4 Å thick, with its lowest 50% of atoms held. In rev-vdW-DF2's tests of this slab with Cl, CO and an adatom, a finer k-mesh than the energies' moved an energy of adsorption by up to 0.01 eV (0.5%), a wider cell (where the site was the same) by 0.01 eV (0.6%), and more held layers by 0.07 eV (3.3%), where the percentages are of those energies' mean size.", "method": "Plane-wave PAW DFT in our DFT code. rev-vdW-DF2 made the structures and vibrations, from starts that learned potentials proposed, and r²SCAN+rVV10, optB88-vdW and RPBE are single points on those structures. optB88-vdW is close kin to rev-vdW-DF2, so their agreement shows little, and RPBE has no dispersion, so it binds large fragments too weakly. A star marks what is adsorbed. Each fragment is alone in its cell on a clean face, where a film that grows is crowded and rough. Energies are electronic, with no zero-point energy unless they say so. The slab is Ru64, with its lowest 32 atoms held, in a cell of 1.02 nm² by 25 Å, with a dipole correction. Its k-mesh is 2×2 shifted for structures and 3×3 shifted for energies, which are extrapolated from a Gaussian smearing of 0.2 eV. Each energy had a search for lower electronic states. rev-vdW-DF2's also tested for a magnet, and the other methods have spin only where it found one. Wavenumbers are with the slab held still, so by the reduced mass the stretch of a bond to one of its atoms is too low, by up to about half where that atom is much the lighter. Reactants and products are each at their lowest found, and apart, from runs that aren't among those timed here. Atoms count as bonded within 1.22 times the sum of their covalent radii plus 0.1 Å, and hollows of different stacking aren't told apart.", "search": "The learned potential PET-MAD began 18 scans and 40 guesses with the bonds half made, and refined the lowest, which it also tried at 24 other places. Another learned potential climbed from 32 copies of the lowest tops. DFT tried 3 of the lowest paths, and a lower one may exist. Moves between sites and conformers are taken to be faster than the step. One calculator jumped between all these structures, which is the likely cause of any warning on its trajectory's energy.", "known_errors": ["Against 15 barriers of small molecules on Ru, Rh, Ir and NiAl, derived from measurements (three are those of functionals that match molecular beams, one of them RPBE), the mean absolute error was 0.41 eV (46% of the mean size) in rev-vdW-DF2, 0.50 (55%) in r²SCAN+rVV10, 0.35 (39%) in optB88-vdW and 0.16 (18%) in RPBE. On average rev-vdW-DF2 put the 7 from the gas 0.56 eV (77%) too low, the 5 splittings on the surface 0.29 eV (31%) too low and the 3 recombinations 0.28 eV (22%) too high. In rev-vdW-DF2, 29 differences between them of over 0.2 eV (0.87 on average) were 58% off, and 86% had the right sign. So rev-vdW-DF2 missed our pass mark (0.2 eV and 25%, with differences under 50% off and 85% right in sign). RPBE met it. Trends between faces are barely tested. No measured case had a halogen, a precursor or a large ligand, or was on Mo or a silicide.", "In all 26 whole reactions that were checked against tabulated enthalpies (of metal halides, carbonyls and RuO₄), all four methods put the way from the gaseous precursor to the film too far uphill, by a mean 1.6 to 1.9 eV a molecule (47% to 57% of the mean size). Their spread doesn't show this error, and how it's shared among the steps is unknown.", "A random 162 steps were searched again on PET-MAD alone, about three times as hard and from another seed. In rev-vdW-DF2 its top was over 0.1 eV lower (about 14% of a typical barrier) in 24, and that much higher in 11. Only 10 of the lower ones were converged saddles that lead to the products, and those were at most 0.5 eV lower.", "As a test of the program alone, VASP made r²SCAN+rVV10 single points on the same structures for 1099 steps of smaller fragments without spin. Its barriers differed from our DFT code's by a mean 0.004 eV (0.6% of their mean size), and by at most 0.03."], "outcome": "In DFT a rough band between a minimum of the reactants and one of the products showed no saddle above both, so the top is the highest minimum on it.", "top_above_the_reactants_eV": {"rev-vdW-DF2": 1.52, "r²SCAN+rVV10": 1.65, "optB88-vdW": 1.53, "RPBE": 1.56, "range": "0.13 eV, 8% of their mean size (0.13 eV without RPBE)"}, "reaction_energy_eV": {"rev-vdW-DF2": 0.66, "r²SCAN+rVV10": 0.6, "optB88-vdW": 0.83, "RPBE": 1.14, "range": "0.54 eV, 67% of their mean size (0.23 eV without RPBE)", "signs": "agree"}, "rates": {"about": "By transition-state theory, at kT/h over the highest in free energy of the top and the two sides, with no tunnelling, diffusion or count of equivalent paths. Where two fragments meet, a constant is per site, and is to be multiplied by both coverages. The adsorbate's atoms vibrate harmonically on a rigid slab, with imaginary modes and those under 50 cm⁻¹ raised to that, which understates the entropy of what is loosely bound.", "°C": [200, 300, 400], "forward": {"rev-vdW-DF2_zero_point_change_to_the_top_eV": -0.08, "rev-vdW-DF2_prefactor_over_the_top_at_300_°C_per_s": "7.2e+12", "log10_rate_constant_per_s": {"rev-vdW-DF2": [-2.7, 0.1, 2.1], "r²SCAN+rVV10": [-4.0, -1.0, 1.2], "optB88-vdW": [-2.8, 0.0, 2.0], "RPBE": [-3.0, -0.2, 1.9], "range": [1.3, 1.1, 0.9], "range_without_RPBE": [1.3, 1.1, 0.9]}}, "backward": {"rev-vdW-DF2_zero_point_change_to_the_top_eV": 0.02, "rev-vdW-DF2_prefactor_over_the_top_at_300_°C_per_s": "7.2e+13", "log10_rate_constant_per_s": {"rev-vdW-DF2": [4.4, 6.1, 7.4], "r²SCAN+rVV10": [2.4, 4.4, 5.9], "optB88-vdW": [6.1, 7.6, 8.6], "RPBE": [9.2, 10.1, 10.7], "range": [6.8, 5.7, 4.8], "range_without_RPBE": [3.7, 3.2, 2.7]}}}, "in_rev-vdW-DF2": {"apart": {"Ru(MeCp)*": "Ru to 3 Ru", "O*": "O to 3 Ru", "Ru(cyclo[C(CH2)CHCHCHCH])*": "Ru to 3 Ru; C to 3 Ru", "OH*": "O to 3 Ru"}, "along_the_path": {"before": {"eV_against_the_top_on_the_structures_mesh": -1.11, "parting_C2–H3_Å": 1.1, "forming_H3–O15_Å": 2.66, "bonded": "Ru to 3 Ru; O to 3 Ru"}, "top": {"eV_against_the_top_on_the_structures_mesh": 0.0, "parting_C2–H3_Å": 1.89, "forming_H3–O15_Å": 1.01, "bonded": "Ru to 3 Ru; O to 3 Ru"}, "after": {"eV_against_the_top_on_the_structures_mesh": 0.0, "parting_C2–H3_Å": 1.89, "forming_H3–O15_Å": 1.01, "bonded": "Ru to 3 Ru; O to 3 Ru"}}, "at_the_top": {"bonds_to_the_slab_Å": {"Ru1–Ru(s)": [2.42, 2.46, 2.5], "O15–Ru(s)": [2.12, 2.15, 2.27]}, "own_bonds_Å": {"Ru1–C6": 2.43, "C2–C6": 1.38, "Ru1–C7": 2.27, "C6–C7": 1.47, "Ru1–C9": 2.25, "C7–C9": 1.42, "Ru1–C11": 2.22, "C9–C11": 1.43, "Ru1–C13": 2.25, "C6–C13": 1.46, "C11–C13": 1.43}, "bader_charge_e": -0.5, "bader_charges_e": {"Ru1": 0.23, "C2": -0.12, "C6": -0.03, "C7": -0.12, "C9": -0.09, "C11": -0.09, "C13": -0.12, "O15": -1.07}, "work_function_eV": {"clean": 5.3, "with_it": 4.4}, "d_band_centre_of_the_bonded_atoms_when_clean_eV": -1.46, "largest_move_of_a_slab_atom_Å": 0.14, "wavenumbers_cm-1": "39 50 65 88 96 146 177 206 255 285 324 339 370 445 540 599 602 636 715 750 775 789 799 806 839 875 903 943 1023 1039 1043 1217 1280 1293 1357 1391 1410 1509 2826 3042 3131 3135 3139 3143 3153", "structure_Å": "Ru1 0.00 0.00 1.82; C2 1.93 1.79 4.09; H3 2.39 2.63 2.46; H4 2.96 1.48 4.22; H5 1.66 2.81 4.36; C6 0.93 0.84 3.90; C7 1.09 -0.60 3.71; H8 2.04 -1.13 3.71; C9 -0.20 -1.21 3.71; H10 -0.40 -2.28 3.65; C11 -1.18 -0.17 3.69; H12 -2.26 -0.31 3.66; C13 -0.50 1.08 3.73; H14 -0.96 2.06 3.75; O15 2.65 2.99 1.55; Ru(s) -1.44 -0.92 0.05; Ru(s) 1.50 -0.92 0.04; Ru(s) -0.01 1.63 0.03; Ru(s) 4.08 3.84 0.02; Ru(s) 2.76 1.53 0.01; Ru(s) 1.40 3.83 0.03"}}, "notes": ["Another path has a saddle in rev-vdW-DF2, at +0.28 eV from this top."], "run_times": ["a search for a fragment's poses with the learned potential PET-MAD (78 atoms): 419 s on 16 vCPUs (Intel Xeon).", "a search for a step's saddles with the learned potential PET-MAD (79 atoms): 1,245 s on 16 vCPUs (AMD EPYC).", "rev-vdW-DF2 search for a saddle and its ends in our DFT code, with the learned potential PET-MAD choosing the steps (79 atoms): 2,618 s on 16 vCPUs (AMD EPYC).", "rev-vdW-DF2 relaxation of a slab in our DFT code (64 atoms): 29 s on 16 vCPUs (AMD EPYC).", "rev-vdW-DF2 single point on a slab in our DFT code, with a search for lower electronic states, 3 runs (64 to 79 atoms): 18 to 757 s each on 16 vCPUs (AMD EPYC, Intel Xeon).", "r²SCAN+rVV10 single point on a slab in our DFT code, with a search for lower electronic states, 2 runs (64 to 79 atoms): 115 to 358 s each on 16 vCPUs (AMD EPYC, Intel Xeon).", "optB88-vdW single point on a slab in our DFT code, with a search for lower electronic states, 2 runs (64 to 79 atoms): 35 to 179 s each on 16 vCPUs (AMD EPYC, Intel Xeon).", "RPBE single point on a slab in our DFT code, with a search for lower electronic states, 2 runs (64 to 79 atoms): 31 to 88 s each on 16 vCPUs (AMD EPYC, Intel Xeon).", "searches for saddles and their ends with a learned potential, and not DFT (79 atoms): 7 s on one shared H100.", "rev-vdW-DF2 force constants of an adsorbate by finite differences in our DFT code, 3 runs (79 atoms): 1,395 to 2,819 s each on 16 vCPUs (Intel Xeon)."]}